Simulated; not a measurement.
{"material": "amorphous SiO₂/largely crystalline HfO₂ with an oxide layer of 75% Sr and 25% Al", "family": "dipole layers between amorphous silica and largely crystalline hafnia", "design": {"dopant": "Al", "codopant": "Sr", "share": 75}, "added_cations_1e14_per_cm2": {"Al": 1.81, "Sr": 5.44}, "method": "Learned potentials made this structure. NEP89 quenched the two films, and PET-MAD relaxed them, and then, with every mass set to 25 u, melted the middle of the stack at 5000 K, held it at 3200 K for 4.5 ps, cooled it to 1400 K in 9 ps and then to 100 K, and relaxed it. r²SCAN at 500 eV (PAW, Γ point, dipole correction) then relaxed it for up to 12 steps, towards 0.12 eV/Å. Atoms tagged 0 stayed where the potentials put them, and those tagged 2 moved as one body. The undoped stacks' and crystalline oxides' values were calculated beforehand in the DFT code, with the same PAW files. A threshold shift is the vacuum step of a blank, which is the same stack with a layer of HfO₂, less this stack's.", "check_against_measurements": "This method missed its check: for six elements, differences between mean shifts were 0.32 V off, where 0.25 was allowed and predicting no change gives 0.44. That supports a large change's direction, and not its size. The other quantities are unchecked. Measured with Al alone, in other stacks: +40 mV for each 10¹⁴/cm² (Suarez-Segovia et al., IEEE Electron Device Letters), and +0.12 V for 0.56 nm of its oxide (Zheng et al., IEEE Transactions on Electron Devices, 2022). Measured with Sr alone, in other stacks: the most negative of five caps of unknown dose (Kirsch et al., Applied Physics Letters, 2008), whose shifts were 0.25 to 0.6 V in size (Sivasubramani et al., VLSI Symposium 2007).", "limits": "There is no silicon channel, gate metal or fixed charge, and the layer was put at the interface by hand. The potentials have no explicit long-range electrostatics. PET-MAD's energies favour large dipoles more than r²SCAN's do, so it probably exaggerates differences between layers. The slab's free faces can set its gap. The melt's height is fixed by an assumed volume for each oxide, which the added thickness mostly repeats.", "note": "This is one small glass. Its step scatters from glass to glass by 0.6 to 1.2 V, depending on the layer, so only the mean of many is a prediction. A state's shares are as the DFT code divides it among the atoms, and another division would give other shares.", "zero_of_the_shifts": "The blank only adds HfO₂ to HfO₂, which should shift nothing, yet its vacuum step lies 0.26 ± 0.05 V from that of the stack with no layer, for an unknown cause. So the zero of these shifts is unsure by about that much, and those from the blank were mostly more negative than the measured ones.", "threshold_shift_of_all_cells_V": {"mean": -0.864, "standard_error": 0.083, "cells": 128, "mean_from_the_stack_with_no_layer": -0.599}, "r2SCAN": {"vacuum_step_hafnia_less_silica_eV": 0.009, "slab_gap_eV": 4.019, "highest_filled_state_shares": {"O": 0.93, "Si": 0.0, "Hf": 0.05, "Al": 0.0, "Sr": 0.02}, "lowest_empty_state_shares": {"O": 0.69, "Si": 0.23, "Hf": 0.0, "Al": 0.01, "Sr": 0.07}, "threshold_shift_V": -0.556, "largest_force_left_eV_per_angstrom": 0.068, "dopants": {"Al": {"effective_coordination_number": 3.97, "oxygen_bond_angstrom": 1.756, "share_of_its_oxygens_on_Si": 0.75, "share_of_its_oxygens_on_Hf": 0.38}, "Sr": {"effective_coordination_number": 4.57, "oxygen_bond_angstrom": 2.486, "share_of_its_oxygens_on_Si": 0.62, "share_of_its_oxygens_on_Hf": 0.5}}, "Si_O_Si_bridges": 40, "oxygens_on_one_Si": 16, "O_O_bonds": 0}, "structure_from_the_learned_potentials": {"cell_angstrom": [10.5, 10.5, 29.0], "elements": "O O Si Si O O O O O Si O O O Si Si Si O O Si O Si O O Si O Si O Si O O O O O O O Si Si O Si O Si Si Si O O O Si Si O Si O O O O Si O O Si O O O O O O Si O O O O O Si O Hf O O O O Hf Hf Hf O O O O O Hf O Hf O Hf O O O O Hf Hf O O Hf O O O Hf Hf Hf O O O O Hf O O Hf O O Hf Hf O O O O O O O O Hf O Hf O O O O Hf O O O Hf Hf O Hf O O Hf O Al O Sr O O Al O O O O Sr Sr O Sr Sr O Sr", "tags": "01011100010100111110101100111011011000000010000101000001101110110101001122121222111121212111222212121112122211222112112212211112111212212221121211111111111111111", "positions_angstrom": [[4.548, 9.423, 6.327], [9.75, 3.427, 9.468], [1.286, 8.733, 8.936], [0.583, 2.514, 9.817], [2.005, 0.352, 15.295], [3.914, 1.588, 14.009], [8.358, 1.677, 8.497], [8.595, 7.397, 7.79], [8.01, 4.345, 7.602], [4.925, 5.498, 10.026], [7.079, 8.586, 5.837], [0.193, 1.36, 10.946], [4.397, 6.359, 8.714], [4.321, 5.8, 7.217], [1.159, 7.48, 14.354], [2.89, 0.337, 13.948], [8.972, 8.825, 9.981], [7.831, 5.085, 12.376], [3.895, 8.529, 15.159], [0.946, 1.65, 8.479], [9.338, 7.428, 9.225], [2.76, 8.645, 8.248], [5.97, 1.497, 9.755], [1.216, 4.312, 14.463], [8.089, 6.135, 5.611], [7.242, 4.876, 6.258], [7.989, 7.748, 12.136], [4.668, 2.525, 9.669], [1.67, 7.571, 12.862], [6.336, 0.711, 5.355], [10.27, 8.15, 14.766], [7.84, 4.27, 15.914], [6.229, 2.314, 7.394], [5.357, 4.028, 9.495], [10.187, 3.698, 14.549], [0.662, 1.818, 6.868], [0.393, 9.435, 6.261], [3.767, 2.085, 8.329], [6.037, 2.273, 5.797], [2.039, 2.406, 6.292], [8.977, 3.139, 8.066], [6.831, 1.205, 8.395], [0.785, 10.438, 11.534], [0.237, 0.528, 5.962], [6.647, 10.227, 7.774], [4.456, 2.57, 5.656], [3.451, 2.866, 6.911], [8.57, 9.218, 11.539], [1.895, 8.942, 5.819], [8.887, 3.099, 15.413], [9.952, 2.892, 6.783], [6.951, 3.549, 5.285], [3.434, 4.455, 7.194], [9.718, 8.455, 5.668], [8.378, 7.651, 6.203], [6.118, 6.385, 10.712], [1.627, 3.57, 10.319], [3.227, 8.516, 6.674], [7.637, 10.463, 11.744], [4.734, 7.165, 15.062], [1.936, 0.291, 12.61], [3.613, 6.975, 6.347], [3.938, 2.578, 11.087], [3.714, 5.411, 11.111], [6.135, 9.835, 6.276], [8.719, 6.228, 10.11], [0.512, 7.299, 9.112], [8.217, 2.008, 14.429], [0.296, 9.447, 7.874], [5.799, 5.492, 6.651], [7.662, 6.288, 11.362], [1.523, 9.516, 10.354], [1.547, 0.117, 22.185], [5.382, 8.871, 21.706], [6.222, 8.773, 18.286], [0.179, 0.121, 23.658], [6.427, 5.158, 17.97], [9.384, 1.867, 23.285], [1.546, 7.117, 22.184], [9.384, 8.865, 23.288], [3.886, 2.154, 16.776], [8.974, 5.623, 18.4], [4.18, 0.578, 18.952], [0.851, 7.154, 19.799], [5.427, 7.12, 23.664], [7.549, 7.089, 18.198], [8.239, 0.117, 23.714], [5.168, 5.364, 19.589], [2.659, 1.867, 21.902], [0.099, 5.202, 19.533], [4.089, 3.543, 19.406], [5.09, 3.98, 14.964], [0.18, 7.12, 23.659], [8.239, 3.618, 23.712], [4.131, 8.866, 23.289], [6.796, 7.117, 22.19], [4.263, 9.666, 16.245], [0.132, 5.373, 21.701], [2.751, 0.164, 17.417], [7.907, 1.867, 21.902], [2.021, 4.004, 13.097], [6.708, 6.806, 20.042], [7.984, 3.685, 18.124], [1.547, 3.617, 22.184], [4.745, 9.001, 19.59], [8.238, 7.116, 23.715], [5.427, 0.119, 23.663], [7.908, 5.368, 21.901], [3.023, 9.045, 18.621], [5.445, 1.96, 19.599], [7.91, 8.866, 21.902], [5.428, 3.619, 23.664], [4.131, 5.366, 23.29], [7.147, 6.881, 16.247], [1.416, 3.611, 20.08], [4.132, 1.866, 23.291], [5.546, 5.547, 16.068], [4.12, 7.027, 19.632], [0.132, 8.871, 21.702], [5.381, 5.372, 21.707], [0.87, 9.633, 17.569], [0.179, 3.618, 23.657], [2.986, 3.618, 23.712], [6.832, 1.888, 18.083], [9.316, 2.558, 16.887], [0.289, 1.871, 19.581], [6.654, 3.674, 20.048], [6.796, 0.116, 22.191], [6.455, 0.148, 20.111], [9.41, 3.396, 19.512], [1.344, 0.163, 20.144], [2.987, 0.117, 23.713], [0.234, 9.126, 19.375], [0.132, 1.872, 21.7], [2.66, 8.867, 21.898], [9.418, 0.416, 19.292], [9.383, 5.367, 23.286], [6.795, 3.618, 22.19], [5.38, 1.872, 21.706], [2.699, 3.574, 17.896], [1.588, 1.849, 18.018], [2.986, 7.117, 23.712], [7.703, 10.294, 18.42], [2.659, 5.367, 21.9], [3.726, 2.915, 15.166], [2.346, 8.003, 15.408], [8.697, 6.324, 14.476], [4.001, 5.249, 17.369], [1.24, 4.964, 17.939], [2.808, 3.89, 11.535], [2.193, 3.699, 15.617], [8.883, 8.523, 18.69], [3.823, 9.427, 13.742], [7.86, 10.295, 16.523], [10.043, 10.401, 15.573], [3.463, 7.922, 11.656], [0.917, 5.88, 14.752], [7.968, 2.309, 12.011], [2.367, 7.036, 17.686], [10.057, 9.63, 12.193], [6.106, 1.082, 15.656]]}, "structure_after_r2SCAN": {"cell_angstrom": [10.5, 10.5, 29.0], "elements": "O O Si Si O O O O O Si O O O Si Si Si O O Si O Si O O Si O Si O Si O O O O O O O Si Si O Si O Si Si Si O O O Si Si O Si O O O O Si O O Si O O O O O O Si O O O O O Si O Hf O O O O Hf Hf Hf O O O O O Hf O Hf O Hf O O O O Hf Hf O O Hf O O O Hf Hf Hf O O O O Hf O O Hf O O Hf Hf O O O O O O O O Hf O Hf O O O O Hf O O O Hf Hf O Hf O O Hf O Al O Sr O O Al O O O O Sr Sr O Sr Sr O Sr", "tags": "01011100010100111110101100111011011000000010000101000001101110110101001122121222111121212111222212121112122211222112112212211112111212212221121211111111111111111", "positions_angstrom": [[4.548, 9.423, 6.327], [9.755, 3.423, 9.46], [1.286, 8.733, 8.936], [0.596, 2.526, 9.808], [2.137, 0.084, 15.15], [4.073, 1.305, 13.84], [8.358, 1.677, 8.497], [8.595, 7.397, 7.79], [8.01, 4.345, 7.602], [4.976, 5.459, 9.994], [7.079, 8.586, 5.837], [0.218, 1.375, 10.945], [4.397, 6.359, 8.714], [4.321, 5.8, 7.217], [1.28, 7.192, 14.155], [3.007, 0.103, 13.81], [8.981, 8.793, 9.974], [7.877, 4.958, 12.277], [4.006, 8.248, 14.942], [0.946, 1.65, 8.479], [9.35, 7.403, 9.223], [2.76, 8.645, 8.248], [5.975, 1.469, 9.748], [1.335, 4.048, 14.376], [8.089, 6.135, 5.611], [7.242, 4.876, 6.258], [8.054, 7.65, 12.105], [4.691, 2.512, 9.646], [1.773, 7.25, 12.654], [6.336, 0.711, 5.355], [10.373, 7.845, 14.514], [7.938, 3.869, 15.733], [6.229, 2.314, 7.394], [5.391, 4.001, 9.426], [10.294, 3.474, 14.437], [0.662, 1.818, 6.868], [0.393, 9.435, 6.261], [3.767, 2.085, 8.329], [6.037, 2.273, 5.797], [2.039, 2.406, 6.292], [8.977, 3.139, 8.066], [6.831, 1.205, 8.395], [0.778, 10.43, 11.51], [0.237, 0.528, 5.962], [6.647, 10.227, 7.774], [4.456, 2.57, 5.656], [3.451, 2.866, 6.911], [8.565, 9.142, 11.536], [1.895, 8.942, 5.819], [9.034, 2.75, 15.26], [9.952, 2.892, 6.783], [6.951, 3.549, 5.285], [3.434, 4.455, 7.194], [9.718, 8.455, 5.668], [8.378, 7.651, 6.203], [6.182, 6.325, 10.659], [1.671, 3.583, 10.222], [3.227, 8.516, 6.674], [7.572, 10.342, 11.704], [4.819, 6.87, 14.849], [1.991, 0.182, 12.524], [3.613, 6.975, 6.347], [3.957, 2.546, 11.046], [3.775, 5.358, 11.068], [6.135, 9.835, 6.276], [8.763, 6.168, 10.065], [0.512, 7.299, 9.112], [8.419, 1.67, 14.233], [0.296, 9.447, 7.874], [5.799, 5.492, 6.651], [7.715, 6.209, 11.322], [1.502, 9.525, 10.322], [1.72, -0.266, 21.894], [5.555, 8.488, 21.414], [6.361, 8.394, 18.019], [0.352, -0.263, 23.366], [6.555, 4.812, 17.713], [9.557, 1.483, 22.994], [1.719, 6.734, 21.892], [9.557, 8.482, 22.996], [4.081, 1.858, 16.596], [9.114, 5.247, 18.124], [4.3, 0.185, 18.739], [0.995, 6.767, 19.513], [5.6, 6.736, 23.372], [7.691, 6.72, 17.944], [8.412, -0.267, 23.422], [5.305, 4.993, 19.33], [2.832, 1.484, 21.61], [0.234, 4.826, 19.254], [4.252, 3.176, 19.19], [5.214, 3.7, 14.683], [0.353, 6.736, 23.367], [8.412, 3.234, 23.421], [4.304, 8.482, 22.998], [6.969, 6.734, 21.899], [4.41, 9.367, 16.025], [0.305, 4.989, 21.409], [2.857, -0.206, 17.229], [8.08, 1.484, 21.61], [2.051, 3.805, 12.968], [6.865, 6.43, 19.775], [8.094, 3.324, 17.928], [1.72, 3.234, 21.893], [4.892, 8.622, 19.326], [8.411, 6.733, 23.423], [5.6, -0.265, 23.371], [8.081, 4.985, 21.609], [3.147, 8.646, 18.375], [5.58, 1.574, 19.314], [8.083, 8.483, 21.61], [5.601, 3.235, 23.373], [4.304, 4.983, 22.999], [7.266, 6.525, 15.993], [1.586, 3.228, 19.767], [4.305, 1.482, 22.999], [5.654, 5.226, 15.828], [4.27, 6.653, 19.364], [0.305, 8.488, 21.41], [5.554, 4.988, 21.415], [0.995, 9.257, 17.309], [0.352, 3.235, 23.365], [3.159, 3.234, 23.421], [6.967, 1.496, 17.807], [9.473, 2.174, 16.709], [0.405, 1.489, 19.302], [6.823, 3.288, 19.749], [6.969, -0.267, 21.899], [6.606, -0.231, 19.824], [9.552, 3.036, 19.283], [1.502, -0.205, 19.844], [3.16, -0.267, 23.421], [0.38, 8.74, 19.114], [0.305, 1.488, 21.408], [2.833, 8.484, 21.606], [9.554, 0.026, 19.042], [9.556, 4.983, 22.995], [6.968, 3.234, 21.899], [5.553, 1.489, 21.415], [2.823, 3.206, 17.718], [1.72, 1.484, 17.755], [3.159, 6.733, 23.42], [7.85, 9.907, 18.151], [2.832, 4.984, 21.608], [3.892, 2.621, 15.002], [2.448, 7.774, 15.187], [8.882, 5.962, 14.374], [4.128, 4.878, 17.129], [1.362, 4.602, 17.663], [2.848, 3.863, 11.455], [2.327, 3.342, 15.446], [9.034, 8.141, 18.403], [3.891, 9.177, 13.536], [7.996, 9.912, 16.253], [10.169, 10.087, 15.332], [3.516, 7.876, 11.464], [1.102, 5.621, 14.692], [7.984, 2.208, 11.941], [2.498, 6.657, 17.404], [10.044, 9.635, 12.177], [6.26, 0.717, 15.415]]}, "run_times": ["melt and quench of 2 cells with the learned potential PET-MAD, 64 runs (161 atoms): 2,512 to 5,317 s each on 4 vCPUs (AMD EPYC, Intel Xeon).", "r²SCAN relaxation, 128 runs (161 atoms): 124 to 1,238 s each on 16 vCPUs (AMD EPYC, Intel Xeon).", "HSE06 single point, 4 runs (161 atoms): 548 to 778 s each on 16 vCPUs (AMD EPYC, Intel Xeon)."]}